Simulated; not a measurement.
{"formula": "LaCu3Ru4O12", "space_group": "Im-3", "property": "surface energy and work function", "of": {"face": "(2 1 1)", "terminations": ["O, with LaRu (out of LaCuRu2) at 0.11 Å, O at 0.22 Å, O at 0.53 Å and O at 1.17 Å beneath it as cut", "O, with CuRu (out of LaCuRu2) at 0.64 Å and O at 1.06 Å beneath it as cut"]}, "method": {"name": "r²SCAN on a slab", "program": "dft", "known_error": "In our r²SCAN tests on four faces of Fe and Ni, work functions were 0.25 to 1.0 eV too low, and Fe's mean surface energy matched measurement; other magnets' are untested."}, "notes": ["Those differ slightly, which adds to the error of any difference between the runs, and can by itself fail a check.", "The surface stress is rough: in our test on one face of a metal, it went from 0.8 to 1.9 N/m with the mesh and the thickness.", "The moments are sizes, for each element's outermost atoms, however deep those lie. Each is within a sphere whose radius is about 0.4 of its atom's shortest bond, so a change in that bond at the face changes the value by that alone.", "The cut isn't flat, but goes round some atoms.", "The cut breaks 11.7 Ru–O (2.00 Å), 8.8 La–O (2.64 Å) and 2.9 Cu–O (1.93 Å) bonds per nm², for the two new faces together.", "The slab's two sides differ, so its energy and stress are their means, and any pair of numbers is in the order of the terminations.", "The slab is bare and stoichiometric. A learned potential (PET-OMat) chose its cut and starting positions, from which r²SCAN relaxed it, with its middle held. A reconstruction may have been missed, and no other thickness was tried.", "The remaining notes are on the crystal's structure and ground state.", "r²SCAN binds monovalent Cu in oxides too weakly against divalent Cu and the metal, by about 0.1 eV for each Cu atom in our test against measurement. So it makes Cu₂O unstable against CuO and Cu, though the real one is stable.", "Without a U, r²SCAN can turn an insulating oxide or halide with moments into a metal.", "r²SCAN can give a metal moments that are too large, or that the real one lacks, and can choose the wrong order."], "caution": "Some of these results are doubtful; see the notes after them.", "values": {"mean_surface_energy_J_per_m2": 1.52, "work_function_eV": [4.18, 4.9], "mean_tensile_surface_stress_averaged_over_directions_N_per_m": 0.9, "outer_atoms_move_out_from_slab_middle_A": [{"O": -0.12}, {"O": 0.13}], "moment_within_spheres_of_topmost_atoms_μB": [{"Ru": 0.81, "Cu": 0.36}, {"Ru": 0.65, "Cu": 0.16}], "their_moment_within_spheres_in_the_crystal_μB": [{"Ru": 0.83, "Cu": 0.42}, {"Ru": 0.83, "Cu": 0.42}]}, "structure": {"cell": {"a": 7.471}, "sites": [["La", "2a", 0, 0, 0], ["Cu", "6b", 0, 0.5, 0.5], ["Ru", "8c", 0.25, 0.25, 0.25], ["O", "24g", 0, 0.1727, 0.3084]], "relaxed_in": "r²SCAN", "starting_structure": "a calculated one from the Materials Project", "slab": {"atoms": 80, "thickness_A": 12.2, "surface_cell": {"a": 6.47, "b": 10.56, "gamma": 90.0}}}, "ground_state": {"method": "r²SCAN", "program": "dft", "energy_above_hull_meV_per_atom": 9, "magnetic_order": "ferrimagnetic"}, "notes_on_the_results": {"notes": ["Relaxing moves O atoms by up to 1.9 Å, so the values are of a face that has rearranged, and may no longer end as it was cut.", "The slab was started in the crystal's magnetic order, and no other was tried, but the spins of some Ru atoms near a face turned over.", "The remaining notes are on the crystal's structure and ground state.", "The ground state leaves out spin–orbit coupling, which is strong on Ru, and can change or remove the moments, and with them the order and any gap."]}, "run_times": {"this_property": ["The learned potential PET-OMat, first guess at the structure, which DFT may not use (20 atoms): 11 s on 4 vCPUs (AMD EPYC).", "The learned potential PET-OMat, screening and relaxations of candidate slabs, 4 runs: from 2.0 min (at most 96 atoms, 1 face) to 3.5 min (at most 137 atoms, 5 faces) on 16 vCPUs (AMD EPYC), summing to 9.8 min.", "r²SCAN relaxation in a fixed cell, 2 runs (spin-polarised, cell with vacuum, 6 steps): 3.4 min (60 atoms, 25 k-points) and 4.0 min (40 atoms, 36 k-points) on 16 vCPUs.", "r²SCAN single point, 2 runs (spin-polarised): 98 s (20 atoms, 1,053 k-points) and 9.7 min (60 atoms, 64 k-points, cell with vacuum) on 16 vCPUs.", "r²SCAN single point, 2 runs (spin-polarised): 8 s (20 atoms, 1,152 k-points) and 9 s (40 atoms, 81 k-points, cell with vacuum) on one H100 GPU.", "r²SCAN relaxation in a fixed cell (40 atoms, 36 k-points, spin-polarised, cell with vacuum, 6 steps): 3.5 min on 16 vCPUs (AMD EPYC).", "r²SCAN single point, 3 runs (spin-polarised): from 4.2 min (20 atoms, 1,188 k-points) to 12 min (80 atoms, 54 k-points, cell with vacuum) on 16 vCPUs (AMD EPYC), summing to 22 min.", "r²SCAN relaxation in a fixed cell (80 atoms, 24 k-points, spin-polarised, cell with vacuum, 9 steps): 2.5 h on 16 vCPUs (Intel Xeon).", "Together these used 54 vCPU-hours and 17 s of an H100.", "These runs were for 4 cuts of its faces together."]}}